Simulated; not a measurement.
{"formula": "Np2NCl3", "space_group": "C2/m", "property": "Mössbauer parameters", "of": {"nucleus": "237Np"}, "method": {"name": "r²SCAN", "program": "dft", "known_error": "In our tests its isomer shifts missed 6 measured ones by 6 mm/s on average, of a range of 92."}, "notes": ["The parameters are for atoms at rest. They are calculated with harder PAW data than usual. Velocities are for the γ ray of 59.54 keV. They are calculated without the U, on the structure and in the magnetic order that r²SCAN+U gave. The coupling is eQVzz, for the ground level's tabulated quadrupole moment Q of +3886 mb (Stone, IAEA, INDC(NDS)-0833, 2021). A site's number counts its element's sites in the structure's order.", "The isomer shift is against NpAl₂, from the density at the nucleus by a straight line that is fitted to the measured shifts of 6 sites. So few sites, of which only one is in a metal, make the known error itself unsure. The one of Np(VI) was missed by 16 mm/s when it was left out of the fit. We haven't compared this nucleus's calculated couplings with measured ones.", "Spin–orbit coupling is left out, which can move the gradients at and beside Np. In our tests it moved some heavy elements' by next to nothing, and Bi's in Bi₂Se₃ by over half.", "The gradients are those of the magnetic state, whose order, uneven filling of the orbitals or slight distortion can give a site a gradient or an asymmetry that the structure's symmetry forbids.", "The remaining notes are on the crystal's structure and ground state.", "The ground state's moments on neptunium are the spins alone, without the orbital moments that spin–orbit coupling brings. The real moments on neptunium, and their order, may be quite different, or they may vanish.", "With spin–orbit coupling a gap in r²SCAN+U is usually too narrow, so it needn't be nearer the real one than the gap without.", "r²SCAN+U can choose the wrong magnetic order, or give one to a crystal that really has none."], "caution": "The crystal's structure or ground state is in some doubt; see the notes after the results.", "structure": {"cell": {"a": 16.014, "b": 4.04, "c": 10.589, "beta": 118.2}, "sites": [["Np", "4i", 0.0899, 0, 0.4521], ["Np", "4i", 0.3669, 0, 0.2072], ["N", "4i", 0.0728, 0, 0.6555], ["Cl", "4i", 0.1646, 0, 0.0173], ["Cl", "4i", 0.2746, 0, 0.3863], ["Cl", "4i", 0.4457, 0, 0.7569]], "relaxed_in": "r²SCAN+U (U = 1 eV on Np)", "starting_structure": "a calculated one from the Alexandria database"}, "values": {"sites": {"Np1": {"isomer_shift_mm_per_s": 19, "quadrupole_coupling_mm_per_s": null}, "Np2": {"isomer_shift_mm_per_s": 27, "quadrupole_coupling_mm_per_s": null}}, "mean_isomer_shift_mm_per_s": 23}, "ground_state": {"method": "r²SCAN+U", "program": "dft", "energy_above_hull_meV_per_atom": 0, "magnetic_order": "antiferromagnetic"}, "notes_on_the_results": {"notes": ["At Np1 the calculation gives a quadrupole coupling eQVzz of +56.69 mm/s, from Vzz = +29.0 along b and η = 0.70, with Vzz in 10²¹ V/m².", "At Np2 the calculation gives a quadrupole coupling eQVzz of −49.89 mm/s, from Vzz = −25.5 along b and η = 0.94, with Vzz in 10²¹ V/m².", "No quadrupole coupling is given as a value, since the f shell may be partly filled, and this calculation can't be relied on for which of its orbitals are filled.", "No hyperfine field is given, since at Np it usually comes mostly from the 5f electrons' orbital moment, which needs spin–orbit coupling.", "The remaining notes are on the crystal's structure and ground state.", "An order of the f orbitals strains the crystal by up to 0.2% and shifts atoms by up to 0.06 Å, which is averaged out in the structure that is given.", "The electrons with a U may settle in several states, and this is the lowest that a search found in this cell."]}, "run_times": {"this_property": ["r²SCAN single point, 2 runs (24 atoms, spin-polarised): 43 s (18 k-points) and 2.1 min (80 k-points) on 16 vCPUs (AMD EPYC).", "r²SCAN single point with electric field gradients (24 atoms, 80 k-points, spin-polarised, 800 eV cutoff): 18 min on 16 vCPUs (Intel Xeon).", "Together these used 5.5 vCPU-hours."]}}